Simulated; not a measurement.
{"formula": "Nb2Se3", "space_group": "P2_1/m", "property": "surface energy and work function", "of": {"face": "(1 0 -1)", "termination": "Se, with Se at 0.16 Å and Se at 0.49 Å beneath it as cut"}, "method": {"name": "r²SCAN on a slab", "program": "dft", "known_error": "In our r²SCAN tests, work functions were 0.2 eV too low on average and up to 0.7 (37 faces of 16 crystals), and five elements' mean surface energies within 21% of measurement; compounds' are untested."}, "notes": ["The surface stress is rough: in our test on one face of a metal, it went from 0.8 to 1.9 N/m with the mesh and the thickness.", "The cut breaks 5.8 Nb–Se (3.04 Å) bonds per nm², for the two new faces together.", "The slab is bare and stoichiometric. A learned potential (PET-OMat) chose its cut and starting positions, from which r²SCAN relaxed it. A reconstruction may have been missed, and no other thickness was tried."], "caution": "Some of these results are doubtful; see the notes after them.", "structure": {"cell": {"a": 6.599, "b": 3.472, "c": 9.295, "beta": 104.2}, "sites": [["Nb", "2e", 0.1149, 0.25, 0.1342], ["Nb", "2e", 0.3216, 0.25, 0.5022], ["Se", "2e", 0.5251, 0.25, 0.2981], ["Se", "2e", 0.7303, 0.25, 0.0121], ["Se", "2e", 0.9667, 0.25, 0.6578]], "relaxed_in": "r²SCAN", "starting_structure": "a measured one from the Crystallography Open Database", "slab": {"atoms": 30, "thickness_A": 17.9, "surface_cell": {"a": 3.47, "b": 9.99, "gamma": 90.0}}}, "values": {"surface_energy_J_per_m2": 0.15, "work_function_eV": 4.8, "tensile_surface_stress_averaged_over_directions_N_per_m": 0.7, "outer_atoms_move_out_from_slab_middle_A": {"Se": -0.07}}, "ground_state": {"method": "r²SCAN", "program": "dft", "energy_above_hull_meV_per_atom": 38, "magnetic_order": "none"}, "notes_on_the_results": {"notes": ["The surface energy is so low that long-range dispersion forces, which r²SCAN lacks, may add much to it.", "The atoms of so soft a crystal can stay where the learned potential left them, with forces under the limit, so the outer atoms' moves are unsure."]}, "run_times": {"this_property": ["The learned potential PET-OMat, first guess at the structure, which DFT may not use (10 atoms): 10 s on 4 vCPUs (AMD EPYC).", "The learned potential PET-OMat, screening and relaxations of candidate slabs (at most 112 atoms, 13 faces): 4.0 min on 16 vCPUs (AMD EPYC).", "r²SCAN relaxation in a fixed cell (30 atoms, 44 k-points, cell with vacuum, 4 steps): 2.0 min on 16 vCPUs (AMD EPYC).", "r²SCAN single point, 2 runs: 21 s (10 atoms, 1,056 k-points) and 99 s (30 atoms, 96 k-points, cell with vacuum) on 16 vCPUs (AMD EPYC).", "Together these used 2.2 vCPU-hours."]}}